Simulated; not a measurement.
{"formula": "CrRh6Ga", "space_group": "P4/mmm", "property": "relaxed structure and formation energy", "method": {"name": "r²SCAN", "program": "dft", "known_error": "On magnetic metals in our tests, it missed measured formation enthalpies by 0.08 eV per atom and volumes by 2% on average. Its competing phases and elements may have used any of our builds. Put on one zero, their energies agreed within 0.13 meV per atom in nine of ten, but about one magnetic run in fifty ended in another state."}, "notes": ["A learned potential took the relaxation's first steps, and DFT finished it. No distortion of lower symmetry was looked for, except any that an order of spins or orbitals brings, so the crystal may be unstable against one.", "The hull is built from a list of measured and predicted phases of these elements, in the same method. Most of those were relaxed by a learned potential and then loosely by DFT, which in a few left the potential's cell as it was.", "In our tests the cohesive energies of 22 transition metals missed by 0.4 eV per atom on average, and a compound carries its elements' errors in proportion.", "The states at the Fermi level are averaged over about 0.1 eV.", "A label such as Rh1 counts that element's sites, in the structure's order.", "The formation energy is relative to antiferromagnetic bcc Cr, fcc Rh and α-Ga.", "Our list of phases has no other structure of this formula, so none was compared.", "r²SCAN puts the magnetic metals Cr, Fe and Co too low in energy beside many of their compounds, so one that has been made can seem unstable, most of all where that element is among its competing phases. In our tests, the formation energies of CoSb, Co₂P, Zr₂Co, HfCo₂, FeGe, FeSi and Cr₃Si lay about 0.1 to 0.2 eV per atom above measured ones, but those of Pt's alloys with Cr or Fe (CrPt₃, FePt, FePt₃ and Fe₃Pt) lay about as far below.", "r²SCAN can give a metal moments that are too large, or that the real one lacks, and can choose the wrong order."], "structure": {"cell": {"a": 3.789, "c": 7.581}, "sites": [["Cr", "1a", 0, 0, 0], ["Rh", "1c", 0.5, 0.5, 0], ["Rh", "1d", 0.5, 0.5, 0.5], ["Rh", "4i", 0, 0.5, 0.2444], ["Ga", "1b", 0, 0, 0.5]], "relaxed_in": "r²SCAN", "before_relaxation": {"source": "a calculated one from the Alexandria database", "space_group": "P4/mmm", "cell": {"a": 3.813, "c": 7.652}, "sites": [["Cr", "1a", 0, 0, 0], ["Rh", "1c", 0.5, 0.5, 0], ["Rh", "1d", 0.5, 0.5, 0.5], ["Rh", "4i", 0, 0.5, 0.2417], ["Ga", "1b", 0, 0, 0.5]]}}, "values": {"formation_energy_eV_per_atom": -0.239, "energy_above_hull_meV_per_atom": 24, "cohesive_energy_eV_per_atom": 5.11, "band_gap_eV": 0.0, "states_at_fermi_level_per_eV_per_atom": 0.83, "unenhanced_sommerfeld_coefficient_mJ_per_K2_per_mol_of_atoms": 1.96, "density_g_per_cm3": 11.28, "volume_Å3_per_atom": 13.61, "magnetic_order": "antiferromagnetic", "kind_of_order_is_decided_in_this_method": true, "net_moment_μB_per_formula_unit": 0.0, "dimensions_of_bonding": 3, "is_polar": false, "nearest_neighbours_Å": {"Cr–Rh": 2.65, "Rh–Rh": 2.65, "Rh–Ga": 2.68}, "neighbours": {"Cr": "12 Rh (8 at 2.65 and 4 at 2.68 Å) [cuboctahedron]", "Rh1": "8 Rh at 2.65 Å and 4 Cr at 2.68 Å [cuboctahedron]", "Rh2": "4 Ga at 2.68 Å and 8 Rh at 2.71 Å [cuboctahedron]", "Rh3": "2 Cr at 2.65 Å, 8 Rh (2 at 2.65, 4 at 2.68 and 2 at 2.71 Å) and 2 Ga at 2.71 Å [cuboctahedron]", "Ga": "12 Rh (4 at 2.68 and 8 at 2.71 Å) [cuboctahedron]"}, "shortest_distances_of_other_pairs_Å": {"Cr–Cr": 3.79, "Ga–Ga": 3.79, "Cr–Ga": 3.79}, "lowest_mixture_of_other_formulas": [{"formula": "CrRh3", "space_group": "Pm-3m", "share_of_atoms": 0.333, "formation_energy_eV_per_atom": -0.155, "structure_is_from": "the Materials Project"}, {"formula": "CrRh4Ga3", "space_group": "R-3m", "share_of_atoms": 0.333, "formation_energy_eV_per_atom": -0.633, "structure_is_by_analogy": true}, {"formula": "Rh", "share_of_atoms": 0.333}], "energy_above_that_mixture_meV_per_atom": 24}, "run_times": {"relaxation_and_ground_state": ["The learned potential PET-OMat, first guess at the structure, which DFT may not use (8 atoms): 7 s on 4 vCPUs (AMD EPYC).", "r²SCAN single point (8 atoms, 72 k-points, spin-polarised): 20 s on 4 vCPUs (AMD EPYC).", "r²SCAN relaxation (8 atoms, 384 k-points, spin-polarised, 5 steps): 11 s on 16 vCPUs (AMD EPYC).", "r²SCAN single point, 7 runs: from 10 s (8 atoms, 432 k-points, light settings) to 29 s (8 atoms, 784 k-points, spin-polarised) on 4 vCPUs (AMD EPYC), summing to 2.2 min.", "r²SCAN single point, 7 runs (spin-polarised): from 10 s (16 atoms, 243 k-points, light settings) to 29 s (32 atoms, 128 k-points, light settings) on 16 vCPUs (AMD EPYC), summing to 2.0 min.", "r²SCAN single point with band energies (16 atoms, 392 k-points, bands at 111 k-points, spin-polarised): 31 s on 16 vCPUs (AMD EPYC).", "Together these used 54 vCPU-minutes."]}}